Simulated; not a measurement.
{"material": "amorphous Al₀.₆La₀.₄O₀.₉₁N₀.₃₉ on GaN", "family": "amorphous insulators on GaN and silicon carbide", "design": {"channel": "GaN", "host": "Al", "guest": "La", "share": 0.4, "nitrogen": 0.3}, "what": "band alignment of amorphous Al₀.₆La₀.₄O₀.₉₁N₀.₃₉ on GaN(0001)", "method": "The line-up is the mean of 10 stacks in r²SCAN, and the insulator's edges are the median of 6 vibrating cells in dielectric-dependent PBE0. All were quenched with the learned potential PET-MAD. The channel's edges are HSE06's, with spin–orbit coupling. The code is our DFT code, but for the channel's lattice and spin–orbit shift and the permittivity, which are VASP's. The interfaces are abrupt, with no interlayer. A stack has a gap if r²SCAN gives it over 0.3 eV at its one k-point. The others are averaged in, and the barriers are unsound if they are the majority. The optical permittivity is from r²SCAN in VASP.", "check_against_measurements": {"summary": "Barriers for holes were compared with 18 photoemission values from three groups, mostly of simple oxides on GaN. A change of insulator within one group's values was 0.63 eV off, against 1.03 eV for predicting no change, but among the metal oxides alone it was hardly better than predicting no change. Barriers for electrons failed the same check (1.6 eV off, no better than no change), and oxynitrides, the interface's own dipole and the other properties are unchecked.", "properties": {"barrier for holes": {"bar": "missed, with an error in a change of 0.63 eV, where 0.5 was allowed and predicting no change gives 1.03", "least_change_taken_as_resolved": "0.65 eV"}}, "failed": {"barrier for electrons": "an error in a change of 1.63 eV, against a bar of 0.50 and 1.60 for predicting no change"}}, "known_limit": "Against 12 measured cases on GaN and SiC, ten of this method's conduction edges were within about 0.8 eV, as often high as low. MgO's was about 3 eV too low, and that of an oxide of Al and Ti 1.5 eV too high. So a change in the barrier for electrons between insulators was no better than predicting none.", "caveats": ["By our own rule, a cell is partly crystallised if its cations' strongest Bragg peak is over half a perfect crystal's. Glassy ones have 0.15 to 0.4 of it, and some lie between.", "The hybrid's gaps of these glasses can miss those of real films by about 2 eV either way. Silica's is 9.9 eV against a measured 8.9 (Afanas'ev and Stesmans, 2000), and MgO's barriers on GaN are 2.3 eV for holes and 0.1 for electrons, against a measured 1.2 and 2.8 (Supardan and colleagues, 2019)."], "against_photoemission": "This very pair wasn't compared. In the check's Al₂O₃ on GaN, the insulator's conduction edge over the channel's valence edge is 0.13 eV above the median of 3 series of measurements (whose values span 0.8 eV), and the barrier for holes is within 0.1 eV of the median of 2 series of measurements (whose values span 0.8 eV). In the check's Al₀.₆₄Ti₀.₃₆O₁.₆₈ on GaN, the insulator's conduction edge over the channel's valence edge is 1.55 eV above one group's measured value, and the barrier for holes is 0.66 eV above one group's measured value. Nitrogen moves the valence edge, and this design may miss by another amount.", "percent_of_stacks_with_a_gap": 100.0, "channel_gap_ev": 3.154, "values": {"electron_barrier_ev": 1.684, "hole_barrier_ev": -0.461, "insulator_gap_ev": 4.377, "density_g_cm3": 4.478, "optical_permittivity": 3.876}, "standard_errors_of_sampling": {"electron_barrier_ev": 0.136, "hole_barrier_ev": 0.14, "insulator_gap_ev": 0.068, "density_g_cm3": 0.03, "optical_permittivity": 0.025}, "partly_crystallised_but_counted_with_the_rest": {"stacks": "0 of 10", "cells_of_the_glass": "0 of 6"}, "definitions": "The barrier for holes is the channel's valence edge less the insulator's, and that for electrons is the insulator's conduction edge less the channel's. By our own rule, the glass's valence edge passes over one filled level for every 20 anions, which in oxides usually puts it 0.2 to 0.7 eV under the highest, and with nitrogen can put it further. Its conduction edge passes over up to as many empty levels that are spread over fewer than ten atoms.", "run_times": ["r²SCAN and HSE06 on the channel's crystal in our DFT code (4 atoms): 11 s on 16 vCPUs (Intel Xeon).", "melt, quench and vibrations of the glass with PET-MAD, 6 runs (115 atoms): 1,053 to 2,786 s each on 4 vCPUs (AMD EPYC, Intel Xeon).", "r²SCAN relaxation of the glass in our DFT code, 6 runs (115 atoms): 162 to 498 s each on 16 vCPUs (AMD EPYC, Intel Xeon).", "levels of the glass in our DFT code, once with HSE06 and twice with dielectric-dependent PBE0, 6 runs (115 atoms): 382 to 1,096 s each on 16 vCPUs (AMD EPYC, Intel Xeon).", "melt and quench of the insulator on the channel with PET-MAD, 10 runs (291 atoms): 947 to 2,076 s each on 16 vCPUs (AMD EPYC).", "r²SCAN relaxation of the stack in our DFT code, 10 runs (381 atoms): 476 to 1,132 s each on 16 vCPUs (Intel Xeon)."]}